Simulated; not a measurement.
{"formula": "YbAc2Mg", "space_group": "Fm-3m", "property": "plasma frequency and Fermi velocity", "method": {"name": "r²SCAN", "program": "The DFT code and BoltzTraP2 26.3.1", "known_error": "In our tests on 28 metals, its plasma frequencies missed the measured ones by 13% in the median and were mostly too high, most of all in the magnets Fe and FeSn, at 1.7 and 2.6 times the measured."}, "notes": ["BoltzTraP2 interpolated the bands from 56 irreducible k-points. The sums over the Fermi surface are at 300 K, without spin–orbit coupling. The plasma frequency is Drude's, unscreened. All electrons are taken to have one mean free path λ, which isn't calculated. Correlations that make electrons heavier are left out.", "The remaining notes are on the crystal's structure and ground state.", "r²SCAN binds trivalent Yb too weakly, by about 0.6 eV for each Yb atom beyond its usual error, and divalent YbCl₂ by 0.4, in our tests against measurement. It also puts Yb's filled 4f levels too high, which narrows the gap of a compound of divalent Yb or closes it."], "caution": "The crystal's structure or ground state is in some doubt; see the notes after the results.", "values": {"plasma_frequency_eV": 3.17, "rms_fermi_velocity_1e5_m_per_s": 4.47, "resistivity_times_mean_free_path_1e-16_ohm_m2": 22.1}, "structure": {"cell": {"a": 8.416}, "sites": [["Yb", "4a", 0, 0, 0], ["Ac", "8c", 0.25, 0.25, 0.25], ["Mg", "4b", 0.5, 0.5, 0.5]], "relaxed_in": "r²SCAN", "starting_structure": "a calculated one from the Alexandria database"}, "ground_state": {"method": "r²SCAN", "program": "dft", "energy_above_hull_meV_per_atom": 0, "magnetic_order": "none"}, "notes_on_the_results": {"notes": ["On their own k-mesh, these sums have 0.72 states per eV and atom at the Fermi level.", "The remaining notes are on the crystal's structure and ground state.", "By learned potentials' estimate, a mixture with YbAc₉ (structure by analogy, space group Amm2), which is not calculated here, lies about 6 meV per atom below the lowest calculated mixture of competing phases. That is too little for an estimate to count, so the energy above the hull may be too low. The estimate rests on a structure that a learned potential relaxed, and DFT didn't.", "Spin–orbit coupling takes the ground state's density of states at the Fermi level from 0.73 to 1.18 per eV per atom. So large a change may come from a sharp peak, and is then unreliable."]}, "run_times": {"this_property": ["r²SCAN single point with band energies, 3 runs (4 atoms, 7×7×7 k-mesh): from 14 s (bands at 56 k-points) to 30 s (bands at 320 k-points) on 4 vCPUs (Intel Xeon), summing to 59 s.", "BoltzTraP2, band interpolation and Boltzmann transport, 2 runs (4 atoms, 10 bands): 8 s (29 irreducible k-points) and 9 s (56 irreducible k-points) on 4 vCPUs (Intel Xeon).", "Together these used 5.1 vCPU-minutes."]}}